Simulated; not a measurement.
{"formula": "C20H20CdN2O8", "space_group": "P-1", "property": "relaxed structure and formation energy", "method": {"name": "r²SCAN+rVV10", "program": "dft", "known_error": "On molecular and organic crystals with hydrogen in our tests, none with a Hubbard U, it put 14 formation energies 0.1 eV per atom below their measured enthalpies, and made volumes 5% too small, on average. Its competing phases and elements may have used one too. Put on one zero, their energies agreed within 0.13 meV per atom in nine of ten, but about one magnetic run in fifty ended in another state."}, "notes": ["The hull is built from a list of measured and predicted phases of these elements, in the same method. Most of those were relaxed by a learned potential and then loosely by DFT, which in a few left the potential's cell as it was.", "The formation energy leaves out zero-point energy, which matters with so much hydrogen.", "An organic compound can lie far above the hull and still keep, since its bonds change only over high barriers.", "The groups are judged by their atoms' distances, and leave out bonds to metals.", "A label such as H1 counts that element's sites, in the structure's order.", "The formation energy is relative to N₂ molecules, H₂ molecules, hcp Cd, graphite and O₂ molecules.", "Our list of phases has no other structure of this formula, so none was compared.", "The gap in r²SCAN+rVV10 is typically 20 to 30% too narrow, by our tests."], "values": {"formation_energy_eV_per_atom": -0.364, "energy_above_hull_meV_per_atom": 189, "cohesive_energy_eV_per_atom": 4.96, "band_gap_eV": 1.8, "gap_is_direct": false, "least_direct_gap_eV": 1.82, "density_g_per_cm3": 1.88, "volume_Å3_per_atom": 9.15, "magnetic_order": "none", "covalent_groups_of_non_metals_per_formula_unit": {"C10H8N2": 1, "C10H8O6": 1, "H2O": 2}, "dimensions_of_bonding": 2, "is_polar": false, "nearest_neighbours_Å": {"H–O": 0.98, "H–C": 1.08, "C–O": 1.24, "N–C": 1.34, "C–C": 1.38, "Cd–O": 2.3}, "neighbours": {"N": "2 C at 1.34 Å (118° apart) and 1 Cd at 2.33 Å", "H1, H2, H3, H5, H6, H7, H8 and H9": "1 C at 1.08 to 1.09 Å", "H4": "1 O at 1.00 Å, facing 1 O at 1.63 Å (O–H···O 167°)", "H10": "1 O at 0.98 Å, facing 1 O at 1.83 Å (O–H···O 157°)", "Cd": "4 O (2 at 2.30 and 2 at 2.32 Å) and 2 N at 2.33 Å [CdO₄N₂ octahedron]", "C1": "3 C (2 at 1.40 and 1 at 1.48 Å)", "C2": "2 O at 1.24 and 1.27 Å (127° apart) and 1 C at 1.53 Å", "C3 and C5": "1 H at 1.08 to 1.09 Å, 1 N at 1.34 Å and 1 C at 1.38 Å (N–C–C 123°)", "C4, C6, C7 and C8": "1 H at 1.08 Å and 2 C at 1.38 to 1.40 Å (C–C–C 120 to 121°)", "C9": "2 H at 1.09 Å (108° apart), 1 O at 1.42 Å and 1 C at 1.53 Å (O–C–C 113°)", "C10": "1 O at 1.37 Å and 2 C at 1.39 and 1.40 Å", "O1": "1 C at 1.24 Å", "O2": "1 C at 1.27 Å and 1 Cd at 2.30 Å (C–O–Cd 124°)", "O3": "2 H at 0.98 and 1.00 Å (107° apart) and 1 Cd at 2.32 Å", "O4": "2 C at 1.37 and 1.42 Å (117° apart)"}, "lowest_mixture_of_other_formulas": [{"formula": "C", "share_of_atoms": 0.392}, {"formula": "NH3·H2O", "space_group": "Pbca", "share_of_atoms": 0.275, "formation_energy_eV_per_atom": -0.675}, {"formula": "H2O", "space_group": "R-3", "share_of_atoms": 0.235, "formation_energy_eV_per_atom": -1.067, "structure_is_from": "the Materials Project"}, {"formula": "Cd(OH)2", "space_group": "Cm", "share_of_atoms": 0.098, "formation_energy_eV_per_atom": -1.19, "structure_is_from": "the Materials Project"}], "energy_above_that_mixture_meV_per_atom": 189}, "structure": {"cell": {"a": 5.702, "b": 8.022, "c": 10.89, "alpha": 105.05, "beta": 97.14, "gamma": 99.75}, "sites": [["N", "2i", 0.0028, 0.1993, 0.1983], ["H", "2i", 0.1316, 0.7714, 0.3889], ["H", "2i", 0.1294, 0.9894, 0.595], ["H", "2i", 0.2377, 0.5568, 0.2591], ["H", "2i", 0.264, 0.2579, 0.9419], ["H", "2i", 0.3082, 0.7284, 0.8701], ["H", "2i", 0.3203, 0.5154, 0.6666], ["H", "2i", 0.3143, 0.146, 0.2838], ["H", "2i", 0.3287, 0.3523, 0.4967], ["H", "2i", 0.389, 0.54, 0.1252], ["H", "2i", 0.4719, 0.1478, 0.9332], ["Cd", "1a", 0, 0, 0], ["C", "2i", 0.0013, 0.4377, 0.437], ["C", "2i", 0.1411, 0.7137, 0.1351], ["C", "2i", 0.1704, 0.7075, 0.7864], ["C", "2i", 0.1771, 0.5884, 0.6701], ["C", "2i", 0.1772, 0.2242, 0.2997], ["C", "2i", 0.1833, 0.3409, 0.4191], ["C", "2i", 0.2947, 0.8694, 0.4369], ["C", "2i", 0.2917, 0.9928, 0.5527], ["C", "2i", 0.3254, 0.6315, 0.2006], ["C", "2i", 0.4943, 0.1244, 0.6162], ["O", "2i", 0.0745, 0.3637, 0.8873], ["O", "2i", 0.2274, 0.8539, 0.1075], ["O", "2i", 0.3502, 0.1838, 0.9848], ["O", "2i", 0.4652, 0.2434, 0.7254]], "relaxed_in": "r²SCAN+rVV10", "before_relaxation": {"source": "a measured one from the Crystallography Open Database", "space_group": "P-1", "cell": {"a": 5.861, "b": 8.231, "c": 10.866, "alpha": 105.64, "beta": 97.68, "gamma": 97.93}, "sites": [["N", "2i", 0.0042, 0.201, 0.1966], ["H", "2i", 0.1706, 0.7924, 0.4014], ["H", "2i", 0.1715, 0.9941, 0.5948], ["H", "2i", 0.2458, 0.5832, 0.2522], ["H", "2i", 0.2736, 0.2272, 0.9457], ["H", "2i", 0.2771, 0.7169, 0.8586], ["H", "2i", 0.2881, 0.5223, 0.6656], ["H", "2i", 0.2903, 0.1611, 0.2902], ["H", "2i", 0.2953, 0.3521, 0.487], ["H", "2i", 0.3652, 0.5542, 0.1294], ["H", "2i", 0.4491, 0.1336, 0.9402], ["Cd", "1a", 0, 0, 0], ["C", "2i", 0.0017, 0.4376, 0.4363], ["C", "2i", 0.1414, 0.7261, 0.1338], ["C", "2i", 0.1607, 0.7037, 0.7877], ["C", "2i", 0.1685, 0.5859, 0.6715], ["C", "2i", 0.1712, 0.225, 0.2993], ["C", "2i", 0.175, 0.34, 0.4182], ["C", "2i", 0.3038, 0.8753, 0.441], ["C", "2i", 0.3041, 0.9972, 0.5564], ["C", "2i", 0.3198, 0.6409, 0.1969], ["C", "2i", 0.4981, 0.1241, 0.6162], ["O", "2i", 0.0658, 0.3448, 0.8879], ["O", "2i", 0.2219, 0.8597, 0.1058], ["O", "2i", 0.3416, 0.1627, 0.9817], ["O", "2i", 0.4748, 0.2435, 0.7275]]}}, "measured": ["Measured at an unlisted temperature: a = 5.861 Å, b = 8.231 Å, c = 10.866 Å, α = 105.64°, β = 97.68° and γ = 97.93° (Wang, Acta Crystallographica E, 2011; COD 2231787). The relaxed volume is 5.1% smaller. In the measured cell, the relaxed fractional coordinates put every atom but H within 0.17 Å of its measured place, and every H within 0.28 Å. A measured place of H is often rough, above all where it was found with X-rays, which hardly see H and put it too near the atom that it is bonded to."], "notes_on_the_results": {"notes": ["DFT reaches this structure both by itself and after a learned potential has taken the relaxation's first steps. No distortion of lower symmetry was looked for, except any that an order of spins or orbitals brings, so the crystal may be unstable against one.", "Its volume ends 5% smaller than in the measured structure from which it began. The calculation leaves out thermal and zero-point expansion.", "The strongest bonds, judged by their lengths, form layers, and the shortest contact between those is H–O at 1.83 Å. Between atoms other than H it is O–O at 2.76 Å.", "No moments survive from a start with parallel spins.", "The band gap is indirect, from the zone-boundary point k = (0.5, −0.5, 0) to the zone-boundary point k = (0.5, −0.5, 0.5). The least direct gap lies at the zone-boundary point k = (0.5, −0.5, 0.5). Here k is in the reciprocal axes of the conventional cell."]}, "run_times": {"relaxation_and_ground_state": ["The learned potential PET-MAD, first guess at the structure, which DFT may not use (51 atoms): 53 s on 4 vCPUs (AMD EPYC).", "r²SCAN+rVV10 single point, 2 runs (51 atoms, 24 k-points, spin-polarised): 13 to 15 s each on 16 vCPUs (AMD EPYC).", "r²SCAN+rVV10 relaxation, 4 runs (51 atoms): from 22 s (84 k-points, 2 steps) to 34 s (24 k-points, 13 steps) on 16 vCPUs (AMD EPYC), summing to 1.9 min.", "r²SCAN+rVV10 single point with band energies, 3 runs (51 atoms, 24 k-points): from 13 s (bands at 15 k-points) to 29 s (bands at 115 k-points) on 16 vCPUs (AMD EPYC), summing to 59 s.", "Together these used 57 vCPU-minutes."]}}